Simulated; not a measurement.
{"formula": "Ba3As4", "space_group": "Fdd2", "property": "effective masses", "method": {"name": "r²SCAN+rVV10 without spin–orbit coupling or phonons, as the bare bands' conductivity masses, averaged over each edge's carriers at 300 K", "program": "The DFT code and BoltzTraP2 26.3.1", "known_error": "In our tests against HSE06 with spin–orbit coupling, r²SCAN's mean masses were 8% off for the electrons of 12 semiconductors and 13% off for the holes of nine, which were mostly too light."}, "notes": ["A carrier's mass is the harmonic mean over directions.", "The distance to the next band is the least at one k-point, among the states within 0.1 eV of the edge."], "caution": "The crystal's structure or ground state is in some doubt; see the notes after the results.", "structure": {"cell": {"a": 15.421, "b": 18.823, "c": 6.309}, "sites": [["Ba", "8a", 0, 0, 0], ["Ba", "16b", -0.001, 0.1675, 0.4907], ["As", "16b", 0.083, 0.0002, 0.4967], ["As", "16b", 0.0901, 0.3288, 0.498]], "relaxed_in": "r²SCAN+rVV10", "starting_structure": "a calculated one, made by putting other elements into a structure from the Materials Project or the Crystallography Open Database and relaxing it with the learned potential PET-OMat"}, "values": {"electron_mass_mₑ": 0.71, "electron_masses_by_direction_mₑ": {"along a": 0.4, "along b": 0.97, "along c": 1.5}, "electron_density_of_states_mass_mₑ": 0.83, "effective_density_of_conduction_states_at_300_K_per_cm3": 1.9e+19, "conduction_bottom_at": "Γ", "distance_to_the_next_conduction_band_eV": 0.04, "hole_mass_mₑ": 1.0, "hole_masses_by_direction_mₑ": {"along b": 0.82, "along a": 1.1, "along c": 1.3}, "hole_density_of_states_mass_mₑ": 0.98, "effective_density_of_valence_states_at_300_K_per_cm3": 2.5e+19, "valence_top_at": "Γ", "distance_to_the_next_valence_band_eV": 0.19}, "ground_state": {"method": "r²SCAN+rVV10", "program": "dft", "energy_above_hull_meV_per_atom": 0, "magnetic_order": "none"}, "notes_on_the_results": {"notes": ["The remaining notes are on the crystal's structure and ground state.", "At its size, the gap in r²SCAN+rVV10 is typically 20 to 40% too narrow, by our tests, and can be under half the real one."]}, "run_times": {"this_property": ["r²SCAN+rVV10 single point with band energies, 6 runs (14 atoms, 48 k-points): from 17 s (bands at 37 k-points) to 76 s (bands at 246 k-points) on 16 vCPUs (AMD EPYC), summing to 4.8 min.", "BoltzTraP2, band interpolation and Boltzmann transport (14 atoms, 6 bands, 494 irreducible k-points): 13 s on 4 vCPUs (AMD EPYC).", "Together these used 77 vCPU-minutes."]}}